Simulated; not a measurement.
{"series": "Wet etching of Si(OH)₂F–SiH₃, with 3 further water molecules", "what_changes": "the etchant", "about": "These values are gathered from the members' own records, and the series may have further members that aren't given here. A pair of members is compared in the methods that have both. The methods disagree on it if two put it in opposite orders, each by more than any stated margin, and it's otherwise too close to tell if one is within that margin. Signs are counted likewise. A percentage is null where the mean size is within the margin. Agreement between methods doesn't show that they're right.", "quantities": [{"quantity": "the free-energy barrier at 25 °C, in kJ/mol, as the largest rise from the separate reactants, their complex or an intermediate", "methods_and_checks": ["Each cluster is a free molecule, whose name gives the bond that breaks after a dash, or as atoms 1 and 2 of its SMILES, and one step's rate isn't a film's etch rate. The functionals' values are def2-TZVPD single points by PySCF 2.15.1, in SMD water unless another continuum is named, on B3LYP-D4's structures, which a learned potential proposed, and with B3LYP-D4's vibrations. Any CCSD(T) is Psi4 1.11's DLPNO, with MP2's correction to the basis limit and ωB97M-V's solvation. The separate reactants are the cluster alone, and the etchant with its waters, each at 1 mol/L but for water, which is pure. Every method's barrier is along the path whose top is the lowest found by ωB97M-V, though it may start from a minimum beside that path, and every method's highest free energy is on that same path, which needn't be the lowest by the other methods. These calculations missed their check against measurements. ωB97M-V's barriers are 13 kJ/mol (17%) off on average for molecules in water, and order 49 of 53 clearly different pairs rightly, but its differences are about as far off as the measured ones are large. Against films' etch rates it's 27 kJ/mol (30%) off for Si, Ge and their compounds, and 44 (54%) too low for metals' oxides. It orders only 24 of 35 clear pairs of films rightly, and wrongly makes nitride faster than silica in dilute HF, and Ge slower than Si in H₂O₂.", {"for": ["OH⁻"], "about": "Water's own path also runs in such a bath, so a barrier above water's doesn't mean that this etchant slows the step."}, {"for": ["H₂O₂, as an oxidant", "HO₂⁻, as an oxidant", "peracetic acid, as an oxidant"], "about": "In our oxidations by peroxides, ωB97M-V is on average 14 kJ/mol (about 12% of the barrier) above CCSD(T) at 100 highest saddles whose O–O is over 1.7 Å, by up to 49, but on average level with it at 292 shorter ones. So a barrier with a long O–O is probably too high, and its choice between two mechanisms with unlike O–O lengths is unreliable."}, {"for": ["H₂O₂, as an oxidant", "HO₂⁻, as an oxidant", "peracetic acid, as an oxidant"], "about": "The products' complex is the lowest oxidised form that was found, which may lie further steps beyond the last saddle."}], "members": [{"member": "water", "note": "Associative.", "ωB97M-V": 84.3, "PBE0-D3(BJ)": 81.4, "r²SCAN-D4": 76.4, "LC-ωPBE-D3(BJ)": 99.8, "CCSD(T)": 98.3, "ωB97M-V in C-PCM": 94.3}, {"member": "OH⁻", "note": "Associative.", "ωB97M-V": 47.0, "PBE0-D3(BJ)": 51.3, "r²SCAN-D4": 46.8, "LC-ωPBE-D3(BJ)": 49.2, "CCSD(T)": 51.2, "ωB97M-V in C-PCM": 38.9}, {"member": "HF", "note": "Associative.", "ωB97M-V": 81.6, "PBE0-D3(BJ)": 82.9, "r²SCAN-D4": 76.5, "LC-ωPBE-D3(BJ)": 101.8, "CCSD(T)": 92.7, "ωB97M-V in C-PCM": 91.3}, {"member": "F⁻", "note": "Associative.", "ωB97M-V": 50.4, "PBE0-D3(BJ)": 54.3, "r²SCAN-D4": 51.1, "LC-ωPBE-D3(BJ)": 76.4, "CCSD(T)": 55.1, "ωB97M-V in C-PCM": 45.5}, {"member": "HF₂⁻", "note": "Associative.", "ωB97M-V": 72.1, "PBE0-D3(BJ)": 73.2, "r²SCAN-D4": 66.3, "LC-ωPBE-D3(BJ)": 97.1, "CCSD(T)": 81.3, "ωB97M-V in C-PCM": 63.6}, {"member": "H₂O₂, as an oxidant", "note": "Oxidation in several steps.", "ωB97M-V": 82.1, "PBE0-D3(BJ)": 66.4, "r²SCAN-D4": 38.8, "LC-ωPBE-D3(BJ)": 102.1, "CCSD(T)": 82.8, "ωB97M-V in C-PCM": 87.7}, {"member": "HO₂⁻, as an oxidant", "note": "Oxidation in several steps.", "ωB97M-V": 37.3, "PBE0-D3(BJ)": 32.3, "r²SCAN-D4": 26.4, "LC-ωPBE-D3(BJ)": 56.2, "CCSD(T)": 29.5, "ωB97M-V in C-PCM": 39.9}, {"member": "peracetic acid, as an oxidant", "note": "Oxidation in several steps.", "ωB97M-V": 64.8, "PBE0-D3(BJ)": 51.8, "r²SCAN-D4": 36.1, "LC-ωPBE-D3(BJ)": 83.1, "ωB97M-V in C-PCM": 70.1}], "agreement": {"margin": 4.0, "all methods": {"on_each_member's_sign": {"agree": 8, "disagree": 0}, "on_each_pair's_order": {"agree": 15, "disagree": 7, "too_close_to_tell": 6}}, "PBE0-D3(BJ) against ωB97M-V": {"on_each_member's_sign": {"agree": 8, "disagree": 0}, "on_each_pair's_order": {"agree": 21, "disagree": 1, "too_close_to_tell": 6}, "mean_difference": -3.25, "mean_absolute_difference_as_percent_of_the_mean_size": 9.1, "mean_absolute_difference_in_changes_between_members_as_percent_of_their_mean_size": 40.9}, "r²SCAN-D4 against ωB97M-V": {"on_each_member's_sign": {"agree": 8, "disagree": 0}, "on_each_pair's_order": {"agree": 18, "disagree": 5, "too_close_to_tell": 5}, "mean_difference": -12.6, "mean_absolute_difference_as_percent_of_the_mean_size": 19.7, "mean_absolute_difference_in_changes_between_members_as_percent_of_their_mean_size": 77.6}, "LC-ωPBE-D3(BJ) against ωB97M-V": {"on_each_member's_sign": {"agree": 8, "disagree": 0}, "on_each_pair's_order": {"agree": 22, "disagree": 1, "too_close_to_tell": 5}, "mean_difference": 18.3, "mean_absolute_difference_as_percent_of_the_mean_size": 28.1, "mean_absolute_difference_in_changes_between_members_as_percent_of_their_mean_size": 36.5}, "ωB97M-V in C-PCM against ωB97M-V": {"on_each_member's_sign": {"agree": 8, "disagree": 0}, "on_each_pair's_order": {"agree": 22, "disagree": 1, "too_close_to_tell": 5}, "mean_difference": 1.46, "mean_absolute_difference_as_percent_of_the_mean_size": 10.5, "mean_absolute_difference_in_changes_between_members_as_percent_of_their_mean_size": 41.7}, "CCSD(T) against ωB97M-V": {"on_each_member's_sign": {"agree": 7, "disagree": 0}, "on_each_pair's_order": {"agree": 16, "disagree": 0, "too_close_to_tell": 5}, "mean_difference": 5.16, "mean_absolute_difference_as_percent_of_the_mean_size": 11.4, "mean_absolute_difference_in_changes_between_members_as_percent_of_their_mean_size": 37.6}}}, {"quantity": "the path's highest free energy above the separate reactants at 25 °C, in kJ/mol", "methods_and_checks": ["Each cluster is a free molecule, whose name gives the bond that breaks after a dash, or as atoms 1 and 2 of its SMILES, and one step's rate isn't a film's etch rate. The functionals' values are def2-TZVPD single points by PySCF 2.15.1, in SMD water unless another continuum is named, on B3LYP-D4's structures, which a learned potential proposed, and with B3LYP-D4's vibrations. Any CCSD(T) is Psi4 1.11's DLPNO, with MP2's correction to the basis limit and ωB97M-V's solvation. The separate reactants are the cluster alone, and the etchant with its waters, each at 1 mol/L but for water, which is pure. Every method's barrier is along the path whose top is the lowest found by ωB97M-V, though it may start from a minimum beside that path, and every method's highest free energy is on that same path, which needn't be the lowest by the other methods. These calculations missed their check against measurements. ωB97M-V's barriers are 13 kJ/mol (17%) off on average for molecules in water, and order 49 of 53 clearly different pairs rightly, but its differences are about as far off as the measured ones are large. Against films' etch rates it's 27 kJ/mol (30%) off for Si, Ge and their compounds, and 44 (54%) too low for metals' oxides. It orders only 24 of 35 clear pairs of films rightly, and wrongly makes nitride faster than silica in dilute HF, and Ge slower than Si in H₂O₂.", {"for": ["OH⁻"], "about": "Water's own path also runs in such a bath, so a barrier above water's doesn't mean that this etchant slows the step."}, {"for": ["H₂O₂, as an oxidant", "HO₂⁻, as an oxidant", "peracetic acid, as an oxidant"], "about": "In our oxidations by peroxides, ωB97M-V is on average 14 kJ/mol (about 12% of the barrier) above CCSD(T) at 100 highest saddles whose O–O is over 1.7 Å, by up to 49, but on average level with it at 292 shorter ones. So a barrier with a long O–O is probably too high, and its choice between two mechanisms with unlike O–O lengths is unreliable."}, {"for": ["H₂O₂, as an oxidant", "HO₂⁻, as an oxidant", "peracetic acid, as an oxidant"], "about": "The products' complex is the lowest oxidised form that was found, which may lie further steps beyond the last saddle."}], "members": [{"member": "water", "ωB97M-V": 84.3, "PBE0-D3(BJ)": 81.4, "r²SCAN-D4": 76.4, "LC-ωPBE-D3(BJ)": 99.8, "CCSD(T)": 98.3, "ωB97M-V in C-PCM": 94.3}, {"member": "OH⁻", "ωB97M-V": 24.0, "PBE0-D3(BJ)": 25.7, "r²SCAN-D4": 17.1, "LC-ωPBE-D3(BJ)": 31.7, "CCSD(T)": 28.8, "ωB97M-V in C-PCM": 12.7}, {"member": "HF", "ωB97M-V": 81.6, "PBE0-D3(BJ)": 82.9, "r²SCAN-D4": 76.5, "LC-ωPBE-D3(BJ)": 101.8, "CCSD(T)": 92.7, "ωB97M-V in C-PCM": 91.3}, {"member": "F⁻", "ωB97M-V": 49.0, "PBE0-D3(BJ)": 54.3, "r²SCAN-D4": 47.6, "LC-ωPBE-D3(BJ)": 76.4, "CCSD(T)": 55.1, "ωB97M-V in C-PCM": 38.1}, {"member": "HF₂⁻", "ωB97M-V": 72.1, "PBE0-D3(BJ)": 73.2, "r²SCAN-D4": 66.3, "LC-ωPBE-D3(BJ)": 97.1, "CCSD(T)": 81.3, "ωB97M-V in C-PCM": 63.6}, {"member": "H₂O₂, as an oxidant", "ωB97M-V": 82.1, "PBE0-D3(BJ)": 66.4, "r²SCAN-D4": 38.8, "LC-ωPBE-D3(BJ)": 102.1, "CCSD(T)": 82.8, "ωB97M-V in C-PCM": 87.7}, {"member": "HO₂⁻, as an oxidant", "ωB97M-V": 20.4, "PBE0-D3(BJ)": 16.6, "r²SCAN-D4": 8.0, "LC-ωPBE-D3(BJ)": 48.2, "CCSD(T)": 19.1, "ωB97M-V in C-PCM": 12.9}, {"member": "peracetic acid, as an oxidant", "ωB97M-V": 64.8, "PBE0-D3(BJ)": 51.8, "r²SCAN-D4": 36.1, "LC-ωPBE-D3(BJ)": 83.1, "ωB97M-V in C-PCM": 70.1}], "agreement": {"margin": 4.0, "all methods": {"on_each_member's_sign": {"agree": 8, "disagree": 0}, "on_each_pair's_order": {"agree": 18, "disagree": 5, "too_close_to_tell": 5}}, "PBE0-D3(BJ) against ωB97M-V": {"on_each_member's_sign": {"agree": 8, "disagree": 0}, "on_each_pair's_order": {"agree": 22, "disagree": 1, "too_close_to_tell": 5}, "mean_difference": -3.25, "mean_absolute_difference_as_percent_of_the_mean_size": 9.4, "mean_absolute_difference_in_changes_between_members_as_percent_of_their_mean_size": 28.4}, "r²SCAN-D4 against ωB97M-V": {"on_each_member's_sign": {"agree": 8, "disagree": 0}, "on_each_pair's_order": {"agree": 20, "disagree": 3, "too_close_to_tell": 5}, "mean_difference": -13.9, "mean_absolute_difference_as_percent_of_the_mean_size": 23.3, "mean_absolute_difference_in_changes_between_members_as_percent_of_their_mean_size": 51.3}, "LC-ωPBE-D3(BJ) against ωB97M-V": {"on_each_member's_sign": {"agree": 8, "disagree": 0}, "on_each_pair's_order": {"agree": 23, "disagree": 0, "too_close_to_tell": 5}, "mean_difference": 20.2, "mean_absolute_difference_as_percent_of_the_mean_size": 33.8, "mean_absolute_difference_in_changes_between_members_as_percent_of_their_mean_size": 26.2}, "ωB97M-V in C-PCM against ωB97M-V": {"on_each_member's_sign": {"agree": 8, "disagree": 0}, "on_each_pair's_order": {"agree": 23, "disagree": 1, "too_close_to_tell": 4}, "mean_difference": -0.95, "mean_absolute_difference_as_percent_of_the_mean_size": 14.4, "mean_absolute_difference_in_changes_between_members_as_percent_of_their_mean_size": 36.4}, "CCSD(T) against ωB97M-V": {"on_each_member's_sign": {"agree": 7, "disagree": 0}, "on_each_pair's_order": {"agree": 16, "disagree": 0, "too_close_to_tell": 5}, "mean_difference": 6.37, "mean_absolute_difference_as_percent_of_the_mean_size": 11.4, "mean_absolute_difference_in_changes_between_members_as_percent_of_their_mean_size": 20.9}}}, {"quantity": "the free energy of the whole reaction with the neutral reagent, between separate molecules with no explicit water at 25 °C, in kJ/mol", "methods_and_checks": ["Each cluster is a free molecule, whose name gives the bond that breaks after a dash, or as atoms 1 and 2 of its SMILES, and one step's rate isn't a film's etch rate. The functionals' values are def2-TZVPD single points by PySCF 2.15.1, in SMD water unless another continuum is named, on B3LYP-D4's structures, which a learned potential proposed, and with B3LYP-D4's vibrations. Any CCSD(T) is Psi4 1.11's DLPNO, with MP2's correction to the basis limit and ωB97M-V's solvation. The separate reactants are the cluster alone, and the etchant with its waters, each at 1 mol/L but for water, which is pure.", "Against eight measured equilibria, ωB97M-V's net reactions are 28 kJ/mol (109%) too favourable for the four in which HF replaces a borate's OH, and 6 (47%) off on average for the rest.", {"for": ["HF"], "about": "Against the NBS tables (Wagman et al., J. Phys. Chem. Ref. Data 11, Suppl. 2, 1982), ωB97M-V in SMD hydrates a lone HF 14 kJ/mol (43%) too weakly, and a water 4 kJ/mol (16%) too strongly, which by itself makes the side with HF too high."}], "members": [{"member": "water", "ωB97M-V": -128.0, "PBE0-D3(BJ)": -109.2, "r²SCAN-D4": -124.2, "LC-ωPBE-D3(BJ)": -114.3, "CCSD(T)": -125.0, "ωB97M-V in C-PCM": -132.2}, {"member": "HF", "ωB97M-V": -156.8, "PBE0-D3(BJ)": -136.9, "r²SCAN-D4": -155.6, "LC-ωPBE-D3(BJ)": -141.6, "CCSD(T)": -155.2, "ωB97M-V in C-PCM": -158.4}, {"member": "H₂O₂, as an oxidant", "ωB97M-V": -544.1, "PBE0-D3(BJ)": -519.2, "r²SCAN-D4": -534.8, "LC-ωPBE-D3(BJ)": -532.6, "CCSD(T)": -556.0, "ωB97M-V in C-PCM": -546.6}, {"member": "peracetic acid, as an oxidant", "ωB97M-V": -547.5, "PBE0-D3(BJ)": -520.2, "r²SCAN-D4": -528.7, "LC-ωPBE-D3(BJ)": -537.0, "CCSD(T)": -556.6, "ωB97M-V in C-PCM": -548.0}], "agreement": {"margin": 4.0, "all methods": {"on_each_member's_sign": {"agree": 4, "disagree": 0}, "on_each_pair's_order": {"agree": 5, "disagree": 1}}, "PBE0-D3(BJ) against ωB97M-V": {"on_each_member's_sign": {"agree": 4, "disagree": 0}, "on_each_pair's_order": {"agree": 5, "disagree": 0, "too_close_to_tell": 1}, "mean_difference": 22.7, "mean_absolute_difference_as_percent_of_the_mean_size": 6.6, "mean_absolute_difference_in_changes_between_members_as_percent_of_their_mean_size": 1.9}, "r²SCAN-D4 against ωB97M-V": {"on_each_member's_sign": {"agree": 4, "disagree": 0}, "on_each_pair's_order": {"agree": 5, "disagree": 0, "too_close_to_tell": 1}, "mean_difference": 8.28, "mean_absolute_difference_as_percent_of_the_mean_size": 2.4, "mean_absolute_difference_in_changes_between_members_as_percent_of_their_mean_size": 3.5}, "LC-ωPBE-D3(BJ) against ωB97M-V": {"on_each_member's_sign": {"agree": 4, "disagree": 0}, "on_each_pair's_order": {"agree": 5, "disagree": 0, "too_close_to_tell": 1}, "mean_difference": 12.7, "mean_absolute_difference_as_percent_of_the_mean_size": 3.7, "mean_absolute_difference_in_changes_between_members_as_percent_of_their_mean_size": 1.0}, "CCSD(T) against ωB97M-V": {"on_each_member's_sign": {"agree": 4, "disagree": 0}, "on_each_pair's_order": {"agree": 5, "disagree": 0, "too_close_to_tell": 1}, "mean_difference": -4.1, "mean_absolute_difference_as_percent_of_the_mean_size": 1.9, "mean_absolute_difference_in_changes_between_members_as_percent_of_their_mean_size": 3.4}, "ωB97M-V in C-PCM against ωB97M-V": {"on_each_member's_sign": {"agree": 4, "disagree": 0}, "on_each_pair's_order": {"agree": 5, "disagree": 0, "too_close_to_tell": 1}, "mean_difference": -2.2, "mean_absolute_difference_as_percent_of_the_mean_size": 0.6, "mean_absolute_difference_in_changes_between_members_as_percent_of_their_mean_size": 0.7}}}]}